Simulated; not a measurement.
{"formula": "Ga2Si2O7", "space_group": "P2_1/c", "property": "band gap under pressure", "method": {"name": "r²SCAN, from cells of slightly less and more volume with the shape and atoms relaxed, at 0 K", "program": "dft", "known_error": "In our tests of r²SCAN on nine mostly stiff crystals without moments, the gap's dE/d ln V was on average 1.0 eV from the measured one and its dE/dP 7 meV per GPa, though a soft crystal's error per GPa can be many times that."}, "notes": ["The remaining notes are on the crystal's structure and ground state.", "The gap in r²SCAN is typically 20 to 30% too narrow, by our tests."], "caution": "The crystal's structure or ground state is in some doubt; see the notes after the results.", "structure": {"cell": {"a": 4.739, "b": 9.414, "c": 5.525, "beta": 102.29}, "sites": [["Ga", "4e", 0.3487, 0.1823, 0.6462], ["Si", "4e", 0.1519, 0.6014, 0.332], ["O", "2a", 0, 0, 0], ["O", "4e", 0.103, 0.2091, 0.3102], ["O", "4e", 0.2991, 0.5085, 0.1505], ["O", "4e", 0.4043, 0.7018, 0.5019]], "relaxed_in": "r²SCAN", "starting_structure": "a calculated one from the Alexandria database"}, "values": {"gap_slope_with_pressure_meV_per_GPa": 50.4, "gap_slope_with_log_volume_eV": -6.1, "least_direct_gap_slope_with_log_volume_eV": -5.87, "hydrostatic_bulk_modulus_GPa": 121}, "ground_state": {"method": "r²SCAN", "program": "dft", "energy_above_hull_meV_per_atom": 32, "band_gap_eV": 4.62, "magnetic_order": "none"}, "notes_on_the_results": {"notes": ["With 2% less and more volume (steps of 0.02 in ln V), and the shape and atoms relaxed, the pressure changes by +2.49 and −2.36 GPa, which is a bulk modulus of 121 GPa. Each 1% of volume changes a by 0.24%, b by 0.23% and c by 0.59%, and the angles too.", "The r²SCAN gap changes by +120 meV when squeezed and by −125 meV when stretched, so dE/d ln V is −6.10 eV and dE/dP is 50.4 meV per GPa.", "The least direct gap changes by +115 meV when squeezed and by −120 meV when stretched, so its dE/d ln V is −5.87 eV and its dE/dP is 48.5 meV per GPa.", "The remaining notes are on the crystal's structure and ground state.", "Learned potentials relaxed some other structures of this formula and put them higher, and DFT didn't calculate them, so one may still be lower."]}, "run_times": {"this_property": ["r²SCAN relaxation in a fixed cell, 9 runs (22 atoms, 168 k-points): from 11 s (1 step) to 91 s (6 steps) on 16 vCPUs, summing to 6.2 min.", "r²SCAN single point with band energies, 3 runs (22 atoms, 40 k-points, bands at 82 k-points): 6 to 8 s each on 16 vCPUs, summing to 20 s.", "Together these used 1.7 vCPU-hours."]}}